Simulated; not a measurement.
{"material": "amorphous SiO₂/largely crystalline HfO₂ with an oxide layer of 75% Ga and 25% Eu", "family": "dipole layers between amorphous silica and largely crystalline hafnia", "design": {"dopant": "Eu", "codopant": "Ga", "share": 75}, "added_cations_1e14_per_cm2": {"Eu": 1.81, "Ga": 5.44}, "method": "Learned potentials made this structure. NEP89 quenched the two films, and PET-MAD relaxed them, and then, with every mass set to 25 u, melted the middle of the stack at 5000 K, held it at 3200 K for 4.5 ps, cooled it to 1400 K in 9 ps and then to 100 K, and relaxed it. r²SCAN in VASP at 420 eV (PAW, Γ point, dipole correction) then relaxed it for up to 12 steps, towards 0.12 eV/Å. Atoms tagged 0 stayed where the potentials put them, and those tagged 2 moved as one body. A threshold shift is the vacuum step of a blank, which is the same stack with a layer of HfO₂, less this stack's. The learned potential is poor for open 4f shells, so it melted Y in place of Eu, and only the DFT relaxation tells the two apart. There Eu is trivalent, with its 4f electrons held in the core, so their levels are left out of the gap. Our DFT code has no PAW file of Eu, Gd or Yb with 4f in the core, so VASP calculated these cells. The undoped ones are our DFT code's.", "check_against_measurements": "This method missed its check: for six elements, differences between mean shifts were 0.32 V off, where 0.25 was allowed and predicting no change gives 0.44. That supports a large change's direction, and not its size. The other quantities are unchecked. No measured shift was compared for Eu. No measured shift was compared for Ga.", "limits": "There is no silicon channel, gate metal or fixed charge, and the layer was put at the interface by hand. The potentials have no explicit long-range electrostatics. PET-MAD's energies favour large dipoles more than r²SCAN's do, so it probably exaggerates differences between layers. The slab's free faces can set its gap. The melt's height is fixed by an assumed volume for each oxide, which the added thickness mostly repeats.", "note": "This is one small glass. Its step scatters from glass to glass by 0.6 to 1.2 V, depending on the layer, so only the mean of many is a prediction. A state's shares are of its weight inside VASP's PAW spheres, and another division would give other shares.", "zero_of_the_shifts": "The blank only adds HfO₂ to HfO₂, which should shift nothing, yet its vacuum step lies 0.26 ± 0.05 V from that of the stack with no layer, for an unknown cause. So the zero of these shifts is unsure by about that much, and those from the blank were mostly more negative than the measured ones. This layer's mean shift is negative from the blank and positive from the stack with no layer, so the calculation doesn't show which way it moves a threshold.", "threshold_shift_of_all_cells_V": {"mean": -0.096, "standard_error": 0.076, "cells": 128, "mean_from_the_stack_with_no_layer": 0.169}, "r2SCAN": {"vacuum_step_hafnia_less_silica_eV": -1.273, "slab_gap_eV": 3.901, "highest_filled_state_shares": {"O": 0.89, "Si": 0.0, "Hf": 0.04, "Ga": 0.0, "Eu": 0.06}, "lowest_empty_state_shares": {"O": 0.45, "Si": 0.04, "Hf": 0.09, "Ga": 0.39, "Eu": 0.04}, "threshold_shift_V": -0.155, "largest_force_left_eV_per_angstrom": 1.04, "dopants": {"Eu": {"effective_coordination_number": 4.37, "oxygen_bond_angstrom": 2.278, "share_of_its_oxygens_on_Si": 0.22, "share_of_its_oxygens_on_Hf": 0.56}, "Ga": {"effective_coordination_number": 4.03, "oxygen_bond_angstrom": 1.879, "share_of_its_oxygens_on_Si": 0.5, "share_of_its_oxygens_on_Hf": 0.28}}, "Si_O_Si_bridges": 43, "oxygens_on_one_Si": 10, "O_O_bonds": 0}, "structure_from_the_learned_potentials": {"cell_angstrom": [10.5, 10.5, 29.0], "elements": "O Si Si Si O O O Si O O O Si Si O Si O Si Si Si O Si O O Si O O O Si Si O O O O O Si O O Si O O Si O O O O Si O O Si O O O O Si O Si O O O Si Si O O Si O O O O O O O O O O O O O O O Hf O O O Hf O O O Hf O O Hf O Hf O O O O Hf O O O Hf O O Hf O O Hf Hf Hf O O O Hf O Hf O O O O O Hf Hf Hf Hf O O O Hf Hf O O Hf O O O Hf Hf Hf O Hf O O O O O O O O Ga Eu O O O O Ga O Ga Eu O Ga Ga Ga O", "tags": "00111100000110111001000110100110001110100111110011010100111110001101111012212111111212121221211121122221122121122121221212122111122212221121222111111111111111111111", "positions_angstrom": [[3.377, 3.662, 6.014], [4.443, 4.417, 6.998], [7.211, 6.621, 9.142], [3.3, 9.549, 11.474], [7.514, 6.901, 12.752], [3.237, 4.736, 13.457], [4.053, 10.207, 8.463], [3.452, 9.07, 7.46], [10.32, 10.194, 5.828], [0.429, 7.787, 7.111], [9.6, 4.135, 7.326], [4.285, 8.782, 14.074], [5.138, 10.009, 9.657], [0.727, 4.237, 5.371], [5.666, 2.015, 11.561], [4.372, 8.812, 10.514], [0.922, 7.738, 11.493], [1.226, 7.245, 8.46], [0.24, 4.218, 8.444], [4.748, 2.174, 12.934], [5.361, 7.169, 6.943], [0.87, 9.965, 8.283], [9.397, 2.346, 5.337], [8.52, 8.203, 12.695], [0.669, 1.4, 10.163], [4.699, 8.564, 6.556], [9.668, 2.461, 12.451], [9.644, 3.925, 5.739], [10.428, 0.563, 8.958], [1.861, 8.997, 11.935], [9.151, 10.329, 9.578], [4.219, 6.012, 6.876], [7.773, 5.666, 7.97], [6.551, 6.678, 5.951], [2.02, 1.711, 11.028], [5.397, 3.347, 10.677], [10.053, 3.831, 9.867], [0.819, 9.331, 6.783], [7.154, 1.828, 12.056], [2.749, 7.837, 8.298], [1.814, 3.294, 6.217], [8.313, 7.752, 9.498], [2.898, 0.416, 10.75], [5.619, 8.546, 14.887], [9.62, 1.912, 17.813], [3.282, 6.053, 12.413], [6.019, 4.172, 6.606], [0.948, 5.666, 8.556], [8.017, 9.282, 9.995], [6.653, 9.707, 9.233], [9.992, 1.498, 7.705], [9.979, 7.71, 12.158], [1.41, 1.772, 5.807], [4.027, 4.013, 10.153], [2.364, 9.515, 6.332], [7.235, 5.285, 6.461], [3.933, 7.335, 13.24], [2.756, 3.052, 10.509], [1.81, 6.522, 12.025], [9.969, 3.751, 11.501], [7.209, 5.506, 12.03], [4.112, 3.984, 8.523], [5.928, 7.349, 8.471], [10.37, 1.303, 6.123], [6.789, 5.802, 10.485], [2.022, 1.795, 12.716], [1.483, 3.366, 7.815], [0.725, 7.783, 9.9], [4.274, 9.898, 12.754], [8.602, 4.613, 11.959], [3.903, 5.433, 11.008], [8.346, 4.826, 5.344], [1.364, 1.11, 16.527], [3.349, 5.31, 21.845], [10.348, 0.059, 21.842], [8.564, 1.484, 20.023], [6.847, 7.837, 21.655], [5.421, 4.671, 15.718], [8.559, 4.046, 19.745], [3.402, 7.989, 19.526], [5.109, 6.622, 19.924], [1.54, 1.441, 19.788], [3.527, 1.45, 18.007], [10.348, 3.836, 23.231], [1.715, 9.147, 19.8], [8.597, 2.542, 23.602], [8.101, 3.099, 14.942], [1.598, 1.173, 22.125], [8.644, 8.795, 14.139], [5.097, 7.795, 23.61], [3.349, 3.834, 23.228], [8.32, 5.983, 16.163], [5.1, 1.172, 22.125], [8.582, 10.447, 16.253], [1.661, 6.67, 20.02], [3.278, 9.839, 14.865], [3.347, 2.583, 21.642], [8.49, 0.202, 18.238], [5.064, 1.478, 20.039], [1.602, 4.982, 23.662], [3.348, 0.056, 21.839], [8.598, 6.428, 22.142], [1.597, 2.542, 23.596], [7.032, 4.228, 17.773], [1.532, 5.447, 18.414], [8.598, 10.239, 23.659], [10.349, 5.312, 21.849], [6.82, 8.057, 19.549], [10.347, 9.092, 23.238], [1.808, 0.082, 18.24], [3.36, 6.508, 17.994], [5.098, 2.541, 23.597], [10.341, 2.587, 21.644], [8.701, 5.567, 18.207], [5.099, 4.981, 23.661], [10.374, 8.24, 19.556], [10.339, 7.839, 21.656], [8.595, 7.796, 23.617], [8.533, 9.208, 19.703], [6.847, 2.585, 21.642], [10.357, 4.36, 17.968], [8.598, 1.175, 22.128], [6.876, 2.862, 19.481], [5.1, 6.424, 22.139], [6.85, 3.834, 23.23], [8.548, 6.714, 19.924], [3.473, 9.4, 17.983], [10.442, 6.869, 18.071], [5.116, 0.144, 18.465], [3.348, 9.09, 23.234], [6.85, 5.31, 21.847], [1.599, 10.237, 23.656], [10.215, 2.892, 19.491], [5.097, 10.237, 23.657], [1.595, 7.796, 23.609], [8.6, 4.983, 23.663], [5.149, 5.471, 18.033], [3.279, 2.813, 19.492], [6.848, 9.09, 23.237], [1.579, 3.99, 19.831], [1.598, 6.425, 22.139], [6.849, 0.057, 21.842], [3.346, 7.835, 21.654], [6.689, 6.794, 17.939], [0.838, 4.313, 12.069], [6.729, 1.44, 18.089], [7.889, 9.24, 11.601], [2.83, 3.942, 17.609], [5.314, 0.808, 10.576], [3.506, 0.962, 13.889], [7.515, 8.373, 15.859], [1.004, 3.314, 15.134], [5.013, 3.966, 19.363], [6.724, 9.402, 17.89], [10.432, 9.792, 18.178], [1.639, 3.551, 13.476], [3.68, 2.428, 15.063], [4.77, 3.812, 14.159], [9.835, 1.661, 15.696], [5.116, 9.212, 19.905], [7.994, 2.977, 13.118], [7.271, 4.505, 15.84], [2.363, 2.667, 16.326], [6.355, 4.519, 13.038]]}, "structure_after_r2SCAN": {"cell_angstrom": [10.5, 10.5, 29.0], "elements": "O Si Si Si O O O Si O O O Si Si O Si O Si Si Si O Si O O Si O O O Si Si O O O O O Si O O Si O O Si O O O O Si O O Si O O O O Si O Si O O O Si Si O O Si O O O O O O O O O O O O O O O Hf O O O Hf O O O Hf O O Hf O Hf O O O O Hf O O O Hf O O Hf O O Hf Hf Hf O O O Hf O Hf O O O O O Hf Hf Hf Hf O O O Hf Hf O O Hf O O O Hf Hf Hf O Hf O O O O O O O O Ga Eu O O O O Ga O Ga Eu O Ga Ga Ga O", "tags": "00111100000110111001000110100110001110100111110011010100111110001101111012212111111212121221211121122221122121122121221212122111122212221121222111111111111111111111", "positions_angstrom": [[3.377, 3.662, 6.014], [4.443, 4.417, 6.998], [7.256, 6.676, 9.116], [3.385, 9.46, 11.403], [7.7, 7.02, 12.852], [3.002, 4.555, 13.469], [4.053, 10.207, 8.463], [3.452, 9.07, 7.46], [10.32, 10.194, 5.828], [0.429, 7.787, 7.111], [9.6, 4.135, 7.326], [4.068, 8.548, 14.001], [5.172, 10.061, 9.615], [0.727, 4.237, 5.371], [5.629, 2.018, 11.577], [4.53, 8.808, 10.479], [0.905, 7.722, 11.502], [1.226, 7.245, 8.46], [0.24, 4.218, 8.444], [4.674, 2.116, 12.947], [5.361, 7.169, 6.943], [0.87, 9.965, 8.283], [9.397, 2.346, 5.337], [8.513, 8.434, 12.668], [0.66, 1.388, 10.154], [4.699, 8.564, 6.556], [9.536, 2.762, 12.465], [9.644, 3.925, 5.739], [10.428, 0.563, 8.958], [2.031, 8.796, 11.908], [9.158, 10.38, 9.627], [4.219, 6.012, 6.876], [7.773, 5.666, 7.97], [6.551, 6.678, 5.951], [2.026, 1.62, 10.983], [5.427, 3.401, 10.75], [10.027, 3.747, 9.796], [0.819, 9.331, 6.783], [7.094, 1.696, 12.094], [2.749, 7.837, 8.298], [1.814, 3.294, 6.217], [8.347, 7.854, 9.356], [2.833, 0.271, 10.699], [5.372, 8.322, 14.858], [9.347, 1.623, 17.724], [3.039, 5.856, 12.419], [6.019, 4.172, 6.606], [0.948, 5.666, 8.556], [7.989, 9.344, 9.915], [6.674, 9.841, 9.112], [9.992, 1.498, 7.705], [10.021, 8.107, 12.164], [1.41, 1.772, 5.807], [4.028, 3.95, 10.153], [2.364, 9.515, 6.332], [7.235, 5.285, 6.461], [3.77, 7.13, 13.175], [2.896, 2.846, 10.452], [1.552, 6.373, 12.083], [10.006, 3.912, 11.411], [7.57, 5.671, 11.991], [4.112, 3.984, 8.523], [5.928, 7.349, 8.471], [10.37, 1.303, 6.123], [6.909, 5.967, 10.529], [1.93, 1.597, 12.674], [1.483, 3.366, 7.815], [0.721, 7.746, 9.911], [4.263, 9.778, 12.771], [9.079, 5.182, 11.66], [3.705, 5.327, 11.004], [8.346, 4.826, 5.344], [1.05, 0.746, 16.351], [2.923, 5.14, 21.699], [9.922, -0.111, 21.696], [8.143, 1.326, 19.901], [6.421, 7.668, 21.509], [5.127, 4.471, 15.556], [8.149, 3.845, 19.6], [2.97, 7.8, 19.39], [4.705, 6.434, 19.792], [1.124, 1.261, 19.668], [3.098, 1.27, 17.894], [9.923, 3.666, 23.085], [1.292, 8.947, 19.68], [8.171, 2.373, 23.456], [7.802, 2.815, 14.966], [1.172, 1.003, 21.979], [8.543, 9.07, 14.103], [4.671, 7.625, 23.464], [2.923, 3.665, 23.082], [7.994, 5.741, 16.072], [4.674, 1.002, 21.979], [8.111, 10.233, 16.28], [1.228, 6.485, 19.875], [2.963, 9.527, 14.737], [2.921, 2.414, 21.496], [8.078, 0.018, 18.216], [4.625, 1.281, 19.906], [1.176, 4.813, 23.516], [2.922, -0.113, 21.693], [8.172, 6.258, 21.996], [1.171, 2.372, 23.45], [6.598, 4.047, 17.681], [1.127, 5.242, 18.275], [8.172, 10.069, 23.513], [9.923, 5.142, 21.703], [6.412, 7.877, 19.423], [9.921, 8.922, 23.092], [1.368, -0.126, 18.162], [2.964, 6.301, 17.892], [4.672, 2.371, 23.451], [9.915, 2.418, 21.498], [8.31, 5.358, 18.11], [4.673, 4.812, 23.514], [9.959, 8.012, 19.43], [9.913, 7.669, 21.51], [8.169, 7.626, 23.471], [8.123, 9.011, 19.623], [6.421, 2.416, 21.496], [9.951, 4.156, 17.859], [8.172, 1.006, 21.982], [6.456, 2.683, 19.358], [4.674, 6.254, 21.992], [6.424, 3.665, 23.084], [8.142, 6.53, 19.802], [3.045, 9.223, 17.882], [10.018, 6.664, 17.942], [4.697, -0.06, 18.363], [2.922, 8.921, 23.088], [6.424, 5.141, 21.701], [1.173, 10.068, 23.51], [9.822, 2.708, 19.36], [4.671, 10.068, 23.511], [1.17, 7.626, 23.463], [8.174, 4.814, 23.517], [4.77, 5.31, 17.992], [2.876, 2.63, 19.376], [6.422, 8.92, 23.09], [1.186, 3.809, 19.697], [1.172, 6.255, 21.993], [6.423, -0.112, 21.696], [2.92, 7.666, 21.508], [6.325, 6.6, 17.836], [1.014, 4.022, 11.846], [6.319, 1.243, 18.005], [7.726, 9.259, 11.502], [2.438, 3.74, 17.495], [5.227, 0.854, 10.557], [3.27, 0.677, 13.848], [7.311, 8.173, 15.733], [0.759, 3.086, 15.074], [4.601, 3.779, 19.279], [6.31, 9.211, 17.824], [10.002, 9.544, 18.07], [1.41, 3.329, 13.436], [3.385, 2.09, 15.059], [4.366, 3.488, 14.255], [9.499, 1.209, 15.511], [4.684, 9.011, 19.775], [7.832, 2.943, 13.123], [6.955, 4.262, 15.732], [2.024, 2.346, 16.302], [6.862, 4.581, 12.936]]}, "run_times": ["melt and quench of 2 cells with the learned potential PET-MAD, 64 runs (164 atoms): 3,142 to 5,667 s each on 4 vCPUs (AMD EPYC).", "r²SCAN relaxation in VASP, 128 runs (164 atoms): 1,102 to 7,473 s each on 16 vCPUs (AMD EPYC, Intel Xeon).", "HSE06 single point in VASP, 4 runs (164 atoms): 1,458 to 1,995 s each on 16 vCPUs (AMD EPYC, Intel Xeon)."]}